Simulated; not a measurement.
{"formula": "SmSnF7", "space_group": "P2_1/c", "property": "effective masses", "method": {"name": "r²SCAN without spin–orbit coupling or phonons, as the bare bands' conductivity masses, averaged over each edge's carriers at 300 K", "program": "Our DFT code and BoltzTraP2 26.3.1"}, "notes": ["A carrier's mass is the harmonic mean over directions.", "The distance to the next band is the least at one k-point, among the states within 0.1 eV of the edge.", "A density-of-states mass gives the effective density of states at 300 K, and can lie under the conductivity mass where a band isn't parabolic.", "Real 4f levels, which are left out, can lie within the gap, and then take the place of a band edge.", "Values are capped at 50 mₑ. A heavier mass is only rough, and the interpolation's noise can make it far too light.", "The remaining notes are on the crystal's structure and ground state.", "Sm is calculated as trivalent, with its 4f electrons held in the core, so their moment and levels are left out. Its PAW file is pslibrary's, regenerated with an added f projector that was set by agreement with VASP.", "Sm's empty 4f level may really lie below the conduction band, and narrow the gap.", "The gap in r²SCAN is usually too narrow, unless a real 4f level lies inside it.", "The ground state's values with spin–orbit coupling are our DFT code's without it, plus the changes that VASP finds in r²SCAN, since our DFT code can't add it with our PAW files that hold 4f electrons in the core."], "caution": "Some of these results are doubtful; see the notes after them.", "structure": {"cell": {"a": 9.046, "b": 5.63, "c": 12.172, "beta": 117.96}, "sites": [["Sm", "4e", 0.1877, 0.2413, 0.265], ["Sn", "4e", 0.2726, 0.7445, 0.0425], ["F", "4e", 0.027, 0.7394, 0.9464], ["F", "4e", 0.035, 0.5935, 0.7316], ["F", "4e", 0.2572, 0.5483, 0.1713], ["F", "4e", 0.2708, 0.0255, 0.1382], ["F", "4e", 0.2814, 0.0487, 0.4563], ["F", "4e", 0.2893, 0.5515, 0.4175], ["F", "4e", 0.4822, 0.231, 0.3611]], "relaxed_in": "r²SCAN", "starting_structure": "a calculated one from the Materials Project"}, "values": {"electron_mass_mₑ": 0.85, "electron_masses_by_direction_mₑ": {"at 3° from the normal to the ab plane": 0.75, "along b": 0.87, "at 3° from a": 0.94}, "electron_density_of_states_mass_mₑ": 0.82, "effective_density_of_conduction_states_at_300_K_per_cm3": 1.9e+19, "conduction_bottom_at": "Γ", "distance_to_the_next_conduction_band_eV": 0.56, "hole_mass_mₑ": 27, "hole_masses_by_direction_mₑ": {"along b": 9.8, "at 2° from c": "over 50", "at 2° from the normal to the bc plane": "over 50"}, "hole_density_of_states_mass_mₑ": 19, "effective_density_of_valence_states_at_300_K_per_cm3": 2e+21, "valence_top_at": "Γ", "distance_to_the_next_valence_band_eV": 0.0}, "ground_state": {"method": "r²SCAN", "program": "our DFT code", "energy_above_hull_meV_per_atom": 0, "magnetic_order_without_4f_moments": "none"}, "notes_on_the_results": {"notes": ["Holes, whose edge lies at Γ: 9.75 mₑ along b, 150 at 2° from c and 1400 at 2° from the normal to the bc plane, with a harmonic mean of 27.3. Their density-of-states mass, with all bands and valleys, is 18.6 mₑ. At the edge's own wavevector, the next band lies 0.01 eV lower. Among the states within 0.1 eV of the edge, that vertical distance falls to zero.", "The remaining notes are on the crystal's structure and ground state.", "Learned potentials relaxed some other structures of this formula and put them higher, and DFT didn't calculate them, so one may still be lower."], "on_the_method": {"known_error": "We have no test on bands as narrow as its holes', whose masses depend strongly on the functional, and whose real carriers often hop as small polarons."}}, "run_times": {"this_property": ["Our DFT code, r²SCAN single point with band energies, 5 runs (36 atoms, 24 k-points): from 18 s (bands at 33 k-points) to 69 s (bands at 320 k-points) on 16 vCPUs (AMD EPYC), summing to 3.8 min.", "BoltzTraP2, band interpolation and Boltzmann transport (36 atoms, 14 bands, 340 irreducible k-points): 5 s on 4 vCPUs (Intel Xeon).", "Together these used 61 vCPU-minutes."]}}